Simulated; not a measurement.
{"formula": "LaAgIn6", "space_group": "P4/mmm", "property": "optical response and colour of a metal", "method": {"name": "r²SCAN", "program": "dft", "known_error": "In our tests on 21 metals, its reflectance near 633 nm missed the measured one by 4 percentage points in the median, but by 19 to 28 in copper, TiN and AuAl₂, and in an earlier test by 38 in VN."}, "notes": ["The spectrum is that of independent particles, without local fields or spin–orbit coupling. The free electrons' damping isn't calculated, but taken as 0.1 eV. The transitions between bands are smeared by 0.1 eV, and their lifetimes, which would smooth peaks and dips, are left out.", "A reflectance is a flat surface's at normal incidence, and the colour is that of its mirror reflection in daylight. They and ε are means over polarisations. The film is free-standing and has that mean ε, and the sunlight is AM1.5G. The sphere is far smaller than the wavelength, and a value for a range is a mean over photon energy. The dip is the lowest clear local minimum from 390 to 750 nm, and its place is only rough.", "r²SCAN misplaces the f levels of La, so the transitions from or to them are unreliable.", "The lowest plasmon is taken as the first energy at which ε₁ rises through zero with an ε₂ under 2, or under 5 if that zero is sharp. The strongest peak of energy loss can lie far higher. Over 8 eV ε₁ often grazes zero, so the plasmon can be many eV wide, and another zero could have counted. Its energy hasn't been tested against measurement."], "values": {"unscreened_plasma_energy_of_free_electrons_eV": 4.1, "least_unscreened_plasma_energy_over_polarisations_eV": 3.19, "polarisation_of_plasmon_and_onset": "across c", "lowest_plasmon_eV": 11.18, "interband_onset_eV": null, "reflectance_percent": {"450 nm": 67, "550 nm": 64, "633 nm": 63, "650 nm": 63}, "permittivity_at_633_nm": {"ε1": -4.6, "ε2": 29}, "dip_in_reflectance": {"wavelength_nm": 620, "reflectance_percent": 63}, "interband_ε2": {"0.5 eV": 115, "0.75 eV": 46, "1 eV": 36, "1.25 eV": 29, "1.5 eV": 31, "2 eV": 28, "3 eV": 16, "5 eV": 3.8}, "plasmonic_quality_−ε1/ε2_at_633_nm": 0.16, "colour_CIELAB": {"L*": 84, "a*": -1, "b*": -3, "C*": 3}, "sunlight_absorbed_by_an_opaque_piece_percent": 33, "daylight_through_a_10_nm_film_percent": 14, "width_of_hyperbolic_range_eV": 0.0, "absorption_of_a_small_sphere_in_water_um2_per_um3": {"400 to 700 nm": 10, "700 to 1350 nm": 4.1}, "mean_interband_ε2_from_800_to_2500_nm": 43}, "structure": {"cell": {"a": 4.947, "c": 8.615}, "sites": [["La", "1a", 0, 0, 0], ["Ag", "1b", 0, 0, 0.5], ["In", "2h", 0.5, 0.5, 0.1558], ["In", "4i", 0, 0.5, 0.3279]], "relaxed_in": "r²SCAN", "starting_structure": "a guess, made by putting other elements into a known structure and scaling its cell"}, "ground_state": {"method": "r²SCAN", "program": "dft", "energy_above_hull_meV_per_atom": 43, "magnetic_order": "none"}, "notes_on_the_results": {"notes": ["The free electrons' plasma energy is 4.10 eV (4.5 across c and 3.2 along c). The plasmon is given for light polarised across c, where the crystal conducts best. With the transitions between bands, the lowest plasmon lies at 11.18 eV, where that polarisation's ε₁ rises through zero and ε₂, with the free electrons' part, is 0.35.", "For light polarised across c, the ε₂ of the transitions between bands is already over 1 at 0.3 eV, the lowest energy that is looked at, so no onset is given. A clear window, in which it stays under 1 just above the plasmon, is looked for only where the plasmon lies under 5 eV.", "At 633 nm, by axis, ε is −7.3 + 27i across c and 0.79 + 33i along c. Depending on the polarisation, it reflects 64% across c and 61% along c, a contrast of 3 points.", "The absorption of a small sphere of it in water has no strong, clear peak between 0.5 and 5 eV, but rises to 109 μm² per μm³ by 5 eV. The sphere's plasmon needs ε₁ near −3.5 and a small ε₂.", "From 0.66 eV to 2.03 eV, ε₁ is negative for one polarisation and positive for another. But to count as hyperbolic it has to be larger in size than ε₂ in both, and no such range is 0.05 eV wide. Within that stretch it comes nearest at 1.28 eV, where ε is −13 + 29i across c and 13 + 31i along c."]}, "run_times": {"this_property": ["r²SCAN single point with independent-particle optics (8 atoms, 294 k-points, 147-point k-mesh for the optics, 126 bands, k·p interpolation between the k-points): 71 s on 4 vCPUs (AMD EPYC)."]}}